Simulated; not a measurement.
{"molecule": "SiH3Et", "what": "The cross section and rate for the ionisation of ethylsilane by electrons, with its polarisability, in the gas", "formula": "C2H8Si", "ligands": {"Et": "ethyl"}, "about": "Each species is calculated as one molecule in vacuum, in its lowest form found. Molecules are chosen to fill series, and some have never been made.", "series": ["The ions of MH3Et, in the gas", "The ions of SiEtX3, in the gas", "The ions of SiH3X, in the gas", "The ions of SiHₙEt, in the gas", "The ions of SiH₄₋ₙEtₙ, in the gas"], "method": {"structure": "The lowest form found of the neutral, a singlet, from starts that the learned potential OrbMol-v2 proposed. It was relaxed in ωB97X-D3(BJ), in PySCF.", "cross_section": "The binary-encounter-Bethe (BEB) model of Kim and Rudd (Phys. Rev. A 50, 3954), a formula with no fitted constant, on the binding and kinetic energies of Hartree–Fock orbitals from PySCF 2.15.1. Those are in def2-TZVP. The level with the largest share (98%) of the orbital that ωB97X-D3(BJ)'s ion lacks is moved to ωB97M-V's vertical ionisation energy, as is any that lies above that, and the others keep Hartree–Fock's energies, which are often too deep. The rates depend strongly on those levels, so they're rougher than the peak. It's the total over all the ions that a collision gives, but leaves out excitation followed by autoionisation. Orbitals of like energies are listed together. Atoms beyond Ne have that basis uncontracted, and SBKJC core potentials, after Huo and Kim (Chem. Phys. Lett. 319, 576). Ionisation from those cores is left out.", "on_G₀W₀'s_levels": "The same sum, on ωB97X-D3(BJ)'s orbitals in that basis, with their binding energies from PySCF's G₀W₀ (density-fitted, by analytic continuation), and with no level moved. Each estimates a band of the photoelectron spectrum, without spin–orbit coupling, though beyond about 20 eV a real band often breaks up into satellites. Levels that DFT puts deeper than 40 eV only keep DFT's energies, and are marked so. A level's make-up is Löwdin's, in the free atoms' orbitals.", "dipole_and_polarisability": "ωB97M-V without its VV10 term, in PySCF, with all electrons in x2c-TZVPPall and diffuse functions. The polarisability is the electronic part alone, from the dipole in small static fields."}, "checks_against_measurements": ["On 13 measured peak cross sections of main-group molecules (etchants, CO2 and halides of Si, Ga, Ge and Sn), BEB on Hartree–Fock's levels is off by a mean of 1.54 Å² (20.6%), and it misses the limits that were set beforehand (20% in values, 50% in their differences, and 85% of those with the right sign). Its mean signed error is -9.8%, and its largest is 3.71 Å². Its differences between related molecules are 38% off, and 10 of the 11 that are clearly not zero have the right sign. On those 13, BEB on G₀W₀'s levels is off by 22.7%, and misses the limits too. On 7 more (alcohols, oxides of nitrogen and C2H2), which are too few to judge, the two are off by 12.5% and 20.6%, or 16.1% and 19.5% with a rough value for SiMe4.", "The rates, and the cross sections away from the peak, aren't checked.", "On 240 measured photoelectron bands up to 20 eV, of 50 small closed-shell molecules with no metal (matched in order), G₀W₀ is off by a mean of 0.24 eV (1.6%) and at most 1.0 eV, which passes the limit of 3% that was set beforehand. On 58 measured first bands of closed shells, many with heavy atoms, G₀W₀ is off by a mean of 0.15 eV (1.3%) and at most 0.5 eV, which passes the limit of 3% that was set beforehand. Radicals' aren't checked.", "On 16 measured polarisabilities (of hydrides, halides, three metallocenes and OsO4), ωB97M-V is off by a mean of 0.31 Å³ (3.6%), which passes the limit of 6% that was set beforehand, as do its trends. It had no case like this one, so this counts as unchecked."], "vertical_ionisation_energy_eV": {"ωB97M-V": 10.85, "PBE0-D3(BJ)": 10.65, "r²SCAN-D4": 10.54, "B2GP-PLYP-D3(BJ)": 10.84, "CCSD(T)": 10.97}, "Hartree–Fock_orbitals_[binding_eV,kinetic_eV,electrons]": [[11.7, 26.8, 2, "moved to the ionisation energy"], [12.7, 17.6, 4], [13.6, 25.8, 2], [14.2, 28.9, 2], [15.7, 24.2, 2], [16.6, 23.4, 2], [19.0, 13.0, 2], [23.1, 31.5, 2], [27.9, 33.5, 2], [305.2, 435.9, 4]], "BEB_cross_section_Å²": {"12 eV": 0.139, "15 eV": 1.09, "20 eV": 3.44, "30 eV": 6.87, "50 eV": 9.43, "70 eV": 9.83, "100 eV": 9.39, "200 eV": 7.22, "500 eV": 4.12, "1000 eV": 2.47}, "its_peak": {"eV": 68, "Å²": 9.83}, "BEB_rate_coefficient_for_Maxwellian_electrons_m³_per_s": {"kT = 2 eV": {"value": 1.5e-16, "with_the_methods'_highest_and_lowest_ionisation_energies": [1.5e-16, 1.7e-16]}, "kT = 3 eV": {"value": 1.5e-15, "with_the_methods'_highest_and_lowest_ionisation_energies": [1.5e-15, 1.6e-15]}, "kT = 5 eV": {"value": 1.2e-14, "with_the_methods'_highest_and_lowest_ionisation_energies": [1.2e-14, 1.2e-14]}, "kT = 10 eV": {"value": 6.7e-14, "with_the_methods'_highest_and_lowest_ionisation_energies": [6.6e-14, 6.8e-14]}}, "on_G₀W₀'s_levels": {"G₀W₀_levels_[binding_eV,kinetic_eV,electrons,make-up]": [[11.2, 27.2, 2, "53% C 2p, 24% H 1s"], [12.2, 18.3, 4, "58% H 1s, 28% Si 3p"], [13.1, 25.6, 2, "45% H 1s, 44% C 2p"], [13.5, 29.2, 2, "66% C 2p, 24% H 1s"], [14.9, 24.5, 2, "57% C 2p, 31% H 1s"], [15.7, 23.6, 2, "63% C 2p, 30% H 1s"], [17.7, 13.9, 2, "40% H 1s, 35% Si 3s"], [20.8, 31.7, 2, "37% C 2s, 34% H 1s"], [24.4, 34.2, 2, "59% C 2s, 28% H 1s"], [279.3, 435.5, 4, "99% C 1s", "DFT's"]], "BEB_cross_section_Å²": {"12 eV": 0.0923, "15 eV": 1.28, "20 eV": 3.91, "30 eV": 7.59, "50 eV": 10.2, "70 eV": 10.6, "100 eV": 10.0, "200 eV": 7.67, "500 eV": 4.36, "1000 eV": 2.61}, "its_peak": {"eV": 67, "Å²": 10.6}, "BEB_rate_coefficient_for_Maxwellian_electrons_m³_per_s": {"kT = 2 eV": 1.7e-16, "kT = 3 eV": 1.7e-15, "kT = 5 eV": 1.3e-14, "kT = 10 eV": 7.4e-14}, "agreement": "Its first level, at 11.16 eV, is 3% above ωB97M-V's vertical ionisation energy. Its peak is 8% above that on Hartree–Fock's levels, and its rate at kT = 3 eV is 13% above theirs."}, "in_ωB97M-V": {"dipole_moment_D": 0.87, "mean_polarisability_Å³": 8.2}, "atoms_in_ωB97X-D3(BJ)_Å": "Si 0.000 0.000 0.000; H -0.021 -1.479 0.139; H -0.929 0.386 -1.095; H 1.372 0.420 -0.389; C -0.494 2.367 1.498; C -0.504 0.837 1.601; H 0.501 2.739 1.240; H -0.791 2.836 2.439; H -1.184 2.714 0.723; H -1.501 0.480 1.881; H 0.174 0.505 2.395", "run_times": ["ωB97X-D3(BJ) relaxations of a neutral species, with its vibrations, and its single points in four functionals and with spin–orbit coupling, and its ions at that structure, its Hartree–Fock orbitals and its dipole in small fields, in PySCF (11 atoms): 251 s on 4 vCPUs (AMD EPYC).", "ωB97X-D3(BJ) single points of a neutral and its cation, with the neutral's Hartree–Fock orbitals and G0W0 levels, in PySCF (11 atoms): 30 s on 4 vCPUs (Intel Xeon)."]}